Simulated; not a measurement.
{"formula": "HfPd3", "space_group": "P6_3/mmc", "property": "relaxed structure and ground state", "method": {"name": "rev-vdW-DF2", "program": "VASP 6.6.1", "in_general": "The crystal is relaxed with density functional theory in VASP, a plane-wave PAW code, using rev-vdW-DF2, a nonlocal van der Waals functional, with spin. DFT starts from a learned potential's guess (PET-MAD or PET-OMat) where that lies near the starting structure, and from the starting structure too where the guess goes far. A few collinear magnetic orders are tried wherever a moment survives, and the relaxation keeps the starting symmetry unless such an order lowers it. All this is at 0 K, for perfectly ordered crystals, without zero-point energy, spin–orbit coupling or a Hubbard U. VASP gives the energies, forces and stresses, and our own optimiser moves the atoms and the cell, with the stress corrected for the finite cutoff."}, "values": {"volume_Å3_per_atom": 15.8, "density_g_per_cm3": 13.08, "formation_energy_eV_per_atom": -0.895, "band_gap_eV": 0.0, "magnetic_order": "none"}, "structure": {"cell": {"a": 5.624, "c": 9.227}, "sites": [["Hf", "2a", 0, 0, 0], ["Hf", "2c", "1/3", "2/3", 0.25], ["Pd", "6g", 0.5, 0, 0], ["Pd", "6h", 0.8311, 0.6622, 0.25]], "relaxed_in": "rev-vdW-DF2", "starting_structure": "a measured one from the Crystallography Open Database", "before_relaxation": {"space_group": "P6_3/mmc", "cell": {"a": 5.595, "c": 9.192}, "sites": [["Hf", "2a", 0, 0, 0], ["Hf", "2c", "1/3", "2/3", 0.25], ["Pd", "6g", 0.5, 0, 0], ["Pd", "6h", 0.833, 0.666, 0.25]]}}, "measured": ["Measured at an unlisted temperature: a = 5.595 Å and c = 9.192 Å (Transactions of the Metallurgical Society of AIME 215, 976, 1959; COD 1523506). The relaxed volume is 1.4% larger. In the measured cell, the relaxed fractional coordinates put every atom within 0.02 Å of its measured place."], "notes_on_the_results": {"notes": ["Relaxed HfPd₃: space group P6_3/mmc, 16 atoms in the primitive cell, 15.80 Å³ per atom, 13.08 g/cm³", "Neighbours: Hf1 has 12 Pd (6 at 2.81 and 6 at 2.83 Å) [cuboctahedron]. Hf2 has 12 Pd (6 at 2.81 and 6 at 2.82 Å) [anticuboctahedron]. Pd1 has 4 Hf (2 at 2.81 and 2 at 2.82 Å) and 8 Pd at 2.81 Å [cuboctahedron]. Pd2 has 8 Pd (2 at 2.77, 4 at 2.81 and 2 at 2.85 Å) and 4 Hf (2 at 2.81 and 2 at 2.83 Å) [anticuboctahedron]. The shortest Hf–Hf distance is 3.98 Å.", "Formation energy: −0.895 eV per atom, from hcp Hf (space group P6_3/mmc) and fcc Pd (space group Fm-3m, ferromagnetic in rev-vdW-DF2, unlike the real metal).", "Magnetism: no moments. No lower state came from starting with parallel spins.", "Band gap (rev-vdW-DF2): none, so it is a metal. Its electrons could fill whole bands, but these overlap the next by at least 1.04 eV. The density of states at the Fermi level, averaged over about 0.1 eV, is 0.17 per eV per atom."]}, "run_times": {"this_calculation": ["VASP, rev-vdW-DF2 single point, 4 runs (16 atoms): from 2.0 min (32 k-points, spin-polarised, light settings) to 4.5 min (144 k-points, light settings) on 32 vCPUs, summing to 13 min.", "The learned potential PET-OMat, finite-difference Hessian to precondition DFT's relaxation (16 atoms): 16 s on 4 vCPUs (AMD EPYC).", "VASP, rev-vdW-DF2 relaxation (16 atoms, 108 k-points, 3 steps): 7.9 min on 32 vCPUs (Intel Xeon).", "VASP, rev-vdW-DF2 single point with band energies (16 atoms, 245 k-points, bands at 64 k-points): 4.1 min on 32 vCPUs (AMD EPYC).", "Together these used 13 vCPU-hours."]}}